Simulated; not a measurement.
{"formula": "GeSiON2", "space_group": "P2_1", "property": "electric field gradients and quadrupole couplings", "method": {"name": "r²SCAN", "program": "dft", "known_error": "In our tests on 74 crystals, 83 quadrupole couplings of various elements lay typically 10% from the measured ones, and within 25% four times in five, though small ones can be far off."}, "notes": ["The gradients are for atoms at rest. Vzz is the tensor's principal value of largest size. A coupling is the size of eQVzz/h, for the isotope's tabulated quadrupole moment Q (Stone, IAEA, INDC(NDS)-0833, 2021). A site's number counts its element's sites in the structure's order.", "The remaining notes are on the crystal's structure and ground state.", "The gap in r²SCAN is typically 20 to 30% too narrow, by our tests."], "values": {"sites": {"Ge": {"Vzz_1e21_V_per_m2": 2.97, "asymmetry": 0.47, "isotope": "73Ge", "quadrupole_coupling_size_MHz": 14.1, "highest_NQR_line_MHz": 2.31}, "Si": {"Vzz_1e21_V_per_m2": -0.69, "asymmetry": 0.17}, "O": {"Vzz_1e21_V_per_m2": 10.7, "asymmetry": 0.16, "isotope": "17O", "quadrupole_coupling_size_MHz": 6.62, "highest_NQR_line_MHz": 1.98}, "N1": {"Vzz_1e21_V_per_m2": -6.72, "asymmetry": 0.39, "Vzz_axis": "at 82° to its shortest bond (to Si)", "isotope": "14N", "quadrupole_coupling_size_MHz": 3.32, "highest_NQR_line_MHz": 2.81}, "N2": {"Vzz_1e21_V_per_m2": -5.89, "asymmetry": 0.42, "Vzz_axis": "at 86° to its shortest bond (to Si)", "isotope": "14N", "quadrupole_coupling_size_MHz": 2.91, "highest_NQR_line_MHz": 2.49}}}, "structure": {"cell": {"a": 5.355, "b": 4.981, "c": 5.374, "beta": 116.65}, "sites": [["Ge", "2a", 0.0245, 0, 0.177], ["Si", "2a", 0.3326, 0.4985, 0.4774], ["O", "2a", 0.2353, 0.4326, 0.7171], ["N", "2a", 0.0929, 0.3566, 0.1696], ["N", "2a", 0.3498, 0.8371, 0.4203]], "relaxed_in": "r²SCAN", "starting_structure": "a calculated one from the Materials Project"}, "ground_state": {"method": "r²SCAN", "program": "dft", "energy_above_hull_meV_per_atom": 50, "magnetic_order": "none"}, "notes_on_the_results": {"notes": ["By Löwdin's projections, N1's p orbital along the axis of Vzz holds 1.72 electrons, and the two across it 1.41 each on average; N2's p orbital along the axis of Vzz holds 1.72 electrons, and the two across it 1.44 each on average. These counts move charge from anions to cations, so they compare only between sites with like neighbours, and to about 0.03 electron. In our tests such counts followed large changes of a gradient, but not always those of about 10%."]}, "run_times": {"this_property": ["r²SCAN single point with electric field gradients (10 atoms, 300 k-points): 16 s on 4 vCPUs (AMD EPYC).", "r²SCAN single point (10 atoms, 300 k-points): 21 s on 4 vCPUs (AMD EPYC).", "Together these used 2.5 vCPU-minutes."]}}